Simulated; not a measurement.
{"formula": "CaAl2O4", "space_group": "P2_1/m", "property": "barrier to an ion's migration", "of": {"ion": "Ca", "charge": 2, "mechanism": "vacancy", "path": "the easiest"}, "method": {"name": "r²SCAN in a supercell, on paths from nudged elastic bands in the learned potential PET-MAD", "program": "The DFT code, with UPET 0.3.1 and ASE 3.30 for the paths", "known_error": "For doubly charged ions in crystals without moments we have compared only four barriers with measurements, which plain r²SCAN missed by 0.1 to 0.3 eV, three of them too low."}, "notes": ["The barrier is the least energy, above the lowest form of one isolated vacancy, at which the hops that were found join into an endless path. The energy to make the vacancy, its binding to other defects, and zero-point motion are left out.", "The supercell has 56 atoms and repeats every 8.1 Å, with the crystal's lattice held. The vacancy is made by removing Ca²⁺, against a uniform background charge, so no polaron goes with it.", "The potential's own values and the size corrections come from structures that the learned potential PET-MAD relaxed and DFT didn't. The potential was trained on r²SCAN, and has no notion of charge.", "Each energy has its own size correction, for the strain between the defect and its periodic copies, which the potential finds in a cell of 280 atoms. By a sum over point charges, the charge's interaction with its copies makes the barrier too high by about 0.9 eV divided by the static permittivity, which wasn't calculated.", "The search follows a limited number of forms and hops, and can miss a lower path.", "Fixed settings of the search for hops, unless a run says otherwise: BFGS relaxes the defect's forms to 0.015 eV/Å or for 150 steps, whichever comes first. A band starts with 5 to 9 images between its ends, and has springs of 1 eV/Å² and the improved tangent. FIRE moves it to 0.3 eV/Å or for 25 steps, and then, with its top image climbing and looser limits for the others, to 0.04 eV/Å or for 80 steps. A band that passes a resting place is split there. A top image that hasn't settled is then moved on its own, by BFGS. A hop is given up if its ends relax to other places, if over 0.12 eV/Å is left on its top image, or if an atom jumps over 2.2 Å between images. In a larger cell BFGS relaxes each form and saddle to 0.01 eV/Å or for 110 steps, with a saddle kept from moving along its band. Any band still running 120 minutes into the search is stopped, and so is any relaxation at 180 minutes.", "Fixed settings of DFT's correction of a hop: it takes up to 10 quasi-Newton steps, which start from the potential's force constants and move no atom over 0.2 Å. They end once the next is predicted to change the energy by under 0.02 eV, or 0.06 after the last that is allowed, and that change is added. A saddle whose first forces reach 0.15 eV/Å (rms) is also tested by a step off it, if any step is left.", "The remaining notes are on the crystal's structure and ground state.", "The gap in r²SCAN is typically 20 to 30% too narrow, by our tests."], "values": {"barrier_eV": 1.39, "path_crosses_the_crystal": "along b", "hops_calculated_in_DFT": [{"between": "two Ca sites", "length_Å": 3.76, "direction": "along b", "saddle_above_the_lowest_form_eV": 1.39}, {"between": "two Ca sites", "length_Å": 3.49, "saddle_above_the_lowest_form_eV": 1.46}, {"between": "two Ca sites", "length_Å": 3.51, "saddle_above_the_lowest_form_eV": 1.54}], "neighbours_of_the_moving_ion": {"at_the_limiting_saddle": "4 O at 2.19 to 2.23 Å and 2 Al at 2.82 Å", "nearest_other_atom_there": "O at 2.92 Å", "nearest_O_there_had_they_not_moved": "2.13 to 2.19 Å", "nearest_O_when_it_is_on_its_lattice_site": "7 at 2.33 to 2.47 Å"}, "size_correction_in_the_barrier_eV": -0.07, "by_the_learned_potential_alone": {"barrier_eV": 1.28, "energies_along_the_limiting_hop_without_size_correction_eV": [0.0, 0.63, 1.35, 1.19, 1.03, 1.19, 1.36, 0.64, 0.0], "limiting_hop_bows_by_Å": 0.9}}, "structure": {"cell": {"a": 5.559, "b": 3.761, "c": 7.052, "beta": 101.4}, "sites": [["Ca", "2e", 0.2313, 0.25, 0.4282], ["Al", "2e", 0.3464, 0.25, 0.8712], ["Al", "2e", 0.8442, 0.25, 0.8877], ["O", "2e", 0.0424, 0.25, 0.6969], ["O", "2e", 0.1433, 0.25, 0.0746], ["O", "2e", 0.5568, 0.25, 0.6934], ["O", "2e", 0.6421, 0.25, 0.0715]], "relaxed_in": "r²SCAN", "starting_structure": "a calculated one from the Materials Project"}, "ground_state": {"method": "r²SCAN", "program": "dft", "energy_above_hull_meV_per_atom": 0, "magnetic_order": "none"}, "notes_on_the_results": {"notes": ["In the potential, and before any correction for the cell's size, the limiting hop has a resting place on the way, 0.33 eV below the saddle.", "On the potential's vacancy and saddle, r²SCAN found forces of 0.15 eV/Å (rms). Relaxing them in r²SCAN moved atoms by up to 0.02 Å. That took 1 step for the vacancy and 1 step for the saddle.", "By the potential alone, on structures that it relaxed and with its size corrections, joining hops into one network in the ab plane takes 0.20 eV more than its own easiest path.", "No barrier is given for all three directions, since Ca's sites don't join up in all three directions by hops of up to 5.6 Å, the longest that the search follows.", "In the supercell the potential has 1.36 eV for the saddle that limits its own easiest path, and on the same structures, with no atom moved, a second potential, PET-OMat, has 1.37 eV."]}, "run_times": {"this_property": ["The learned potential PET-MAD, relaxations and nudged elastic bands for a vacancy's hops (55 atoms, at least 3 paths, minima and saddles relaxed again with 279 atoms): 3.5 min on 16 vCPUs (Intel Xeon).", "The learned potential PET-MAD, finite-difference Hessian to precondition DFT's steps, 4 runs (55 atoms): 28 to 36 s each on 4 vCPUs (Intel Xeon), summing to 2.1 min.", "r²SCAN single point, 8 runs (55 atoms, 1 k-point, charged cell): 10 to 16 s each on 4 vCPUs (AMD EPYC), summing to 1.8 min.", "Together these used 72 vCPU-minutes."]}}